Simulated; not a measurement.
{"formula": "BiCrS2", "space_group": "P2/c", "property": "band gap", "method": {"name": "HSE06, without phonons or spin–orbit coupling", "program": "dft", "known_error": "In our tests HSE06 left no gap in two magnets that are measured to have one of about 1 eV or more."}, "notes": ["The calculation keeps the crystal's symmetry, so it could miss a gap that needs orbitals or charges to order, or atoms to pair.", "The remaining notes are on the crystal's structure and ground state.", "Without a U, r²SCAN can turn an insulating sulfide or selenide with moments into a metal, as r²SCAN did GaV₄S₈ in our tests, though most such metals had no gap in HSE06 either.", "r²SCAN can give a metal moments that are too large, or that the real one lacks, and can choose the wrong order."], "caution": "The crystal's structure or ground state is in some doubt; see the notes after the results.", "structure": {"cell": {"a": 8.421, "b": 3.512, "c": 6.138, "beta": 104.26}, "sites": [["Bi", "2e", 0, 0.1898, 0.25], ["Cr", "2f", 0.5, 0.7493, 0.25], ["S", "4g", 0.3435, 0.2463, 0.3647]], "relaxed_in": "r²SCAN", "starting_structure": "a calculated one from the Alexandria database"}, "values": {"band_gap_eV": 0.0}, "ground_state": {"method": "r²SCAN", "program": "dft", "energy_above_hull_meV_per_atom": 0, "band_gap_eV": 0.0, "band_gap_with_spin_orbit_eV": 0.0, "magnetic_order": "ferromagnetic", "kind_of_order_is_decided_in_this_method": false}, "notes_on_the_results": {"notes": ["Neither spin has a gap at the Fermi level in HSE06.", "The remaining notes are on the crystal's structure and ground state.", "The crystal's relaxation began in space group C2/m with 8 atoms in the primitive cell, and didn't keep that symmetry.", "The magnetic order is undecided, since an order that lay near or below parallel spins in rougher runs has no final run on this structure."]}, "run_times": {"this_property": ["HSE06 single point with band energies, 2 runs (8 atoms, 96 k-points, bands at 9 k-points, spin-polarised): 45 to 60 s each on 16 vCPUs.", "PBEsol+U single point, 6 runs (8 atoms, 16 k-points, spin-polarised): 7 to 11 s each on 4 vCPUs, summing to 55 s.", "PBEsol+U search for the lowest filling of the orbitals (8 atoms, 16 k-points, spin-polarised, light settings): 6 s on 4 vCPUs (AMD EPYC).", "Together these used 32 vCPU-minutes."]}}